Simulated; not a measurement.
{"series": "Adatoms on Ta(110) with Ni in a quarter of its top layer", "what_changes": "the adatom", "about": "These values are gathered from the members' own records, and the series may have further members that aren't given here. A pair of members is compared in the methods that have both. The methods disagree on it if two put it in opposite orders, each by more than any stated margin, and it's otherwise too close to tell if one is within that margin. Signs are counted likewise. A percentage is null where the mean size is within the margin. Agreement between methods doesn't show that they're right.", "quantities": [{"quantity": "adsorption energy, in eV", "methods_and_checks": ["Plane-wave PAW in the DFT code. Sites and paths were searched on a learned potential that was corrected to each member's first method, and were converged in every semilocal one, while any hybrid's values are single points. An adsorption energy is from the clean slab and the free atom, and is negative where the atom binds. Against 26 measured adsorption energies of metal atoms, nearly all on metals, r²SCAN+rVV10's median error is 26% (0.53 eV; always guessing the measured median gives 15%), and it binds too strongly in 21. That misses our mark of 10%."], "members": [{"member": "Co", "note": "Its own record lists a doubt, and the adatom is only metastable on the surface. A rearranged structure has an adsorption energy of -5.68 eV in PBEsol.", "PBEsol": -5.42, "r²SCAN+rVV10": -4.59, "RPBE": -4.096}, {"member": "Cu", "note": "Its own record lists a doubt.", "PBEsol": -3.938, "r²SCAN+rVV10": -3.993, "RPBE": -3.103}, {"member": "Mo", "note": "Its own record lists a doubt.", "PBEsol": -5.963, "r²SCAN+rVV10": -4.97, "RPBE": -4.683}, {"member": "Ru", "note": "Its own record lists a doubt.", "PBEsol": -7.482, "r²SCAN+rVV10": -6.619, "RPBE": -6.015}, {"member": "W", "note": "Its own record lists a doubt, and the adatom is only metastable on the surface. A rearranged structure has an adsorption energy of -8.65 eV in PBEsol.", "PBEsol": -7.366, "r²SCAN+rVV10": -6.612, "RPBE": -6.039}], "agreement": {"margin": 0.02, "all methods": {"on_each_member's_sign": {"agree": 5, "disagree": 0}, "on_each_pair's_order": {"agree": 9, "disagree": 1}}, "r²SCAN+rVV10 against PBEsol": {"on_each_member's_sign": {"agree": 5, "disagree": 0}, "on_each_pair's_order": {"agree": 9, "disagree": 0, "too_close_to_tell": 1}, "mean_difference": 0.677, "mean_absolute_difference_as_percent_of_the_mean_size": 11.6, "mean_absolute_difference_in_changes_between_members_as_percent_of_their_mean_size": 24.4}, "RPBE against PBEsol": {"on_each_member's_sign": {"agree": 5, "disagree": 0}, "on_each_pair's_order": {"agree": 9, "disagree": 1}, "mean_difference": 1.25, "mean_absolute_difference_as_percent_of_the_mean_size": 20.7, "mean_absolute_difference_in_changes_between_members_as_percent_of_their_mean_size": 14.5}}}, {"quantity": "barrier for hopping, in the easiest direction, in eV", "methods_and_checks": ["Plane-wave PAW in the DFT code. Sites and paths were searched on a learned potential that was corrected to each member's first method, and were converged in every semilocal one, while any hybrid's values are single points. A barrier for hopping is the highest saddle on the lowest route that was found from the adatom's lowest site to a copy of it, less that site's energy. On flat faces, mostly of metals, r²SCAN+rVV10's barriers have a median error of 26% against 87 measurements, which misses our mark of 20%. No strained, capped, alloyed or partly covered metal was among them."], "members": [{"member": "Cu", "note": "Its own record lists a doubt.", "PBEsol": 0.616, "r²SCAN+rVV10": 0.613, "RPBE": 0.437}, {"member": "Mo", "note": "Its own record lists a doubt.", "PBEsol": 1.615, "r²SCAN+rVV10": 1.636, "RPBE": 1.43}, {"member": "Ru", "note": "Its own record lists a doubt.", "PBEsol": 1.16, "r²SCAN+rVV10": 1.168, "RPBE": 0.947}], "agreement": {"margin": 0.02, "all methods": {"on_each_member's_sign": {"agree": 3, "disagree": 0}, "on_each_pair's_order": {"agree": 3, "disagree": 0}}, "r²SCAN+rVV10 against PBEsol": {"on_each_member's_sign": {"agree": 3, "disagree": 0}, "on_each_pair's_order": {"agree": 3, "disagree": 0}, "mean_difference": 0.00867, "mean_absolute_difference_as_percent_of_the_mean_size": 0.9, "mean_absolute_difference_in_changes_between_members_as_percent_of_their_mean_size": 2.4}, "RPBE against PBEsol": {"on_each_member's_sign": {"agree": 3, "disagree": 0}, "on_each_pair's_order": {"agree": 3, "disagree": 0}, "mean_difference": -0.192, "mean_absolute_difference_as_percent_of_the_mean_size": 17.0, "mean_absolute_difference_in_changes_between_members_as_percent_of_their_mean_size": 3.4}}}, {"quantity": "barrier for exchange with a surface atom, in eV", "methods_and_checks": ["Plane-wave PAW in the DFT code. Sites and paths were searched on a learned potential that was corrected to each member's first method, and were converged in every semilocal one, while any hybrid's values are single points. In an exchange the adatom takes a surface atom's place, and that atom becomes the adatom. On flat faces, mostly of metals, r²SCAN+rVV10's barriers have a median error of 26% against 87 measurements, which misses our mark of 20%. No strained, capped, alloyed or partly covered metal was among them."], "members": [{"member": "Cu", "note": "Its own record lists a doubt.", "PBEsol": 0.72, "r²SCAN+rVV10": 0.7, "RPBE": 0.761}, {"member": "Mo", "note": "Its own record lists a doubt.", "PBEsol": 0.251, "r²SCAN+rVV10": 0.246, "RPBE": 0.326}, {"member": "Ru", "note": "Its own record lists a doubt.", "PBEsol": 0.168, "r²SCAN+rVV10": 0.172, "RPBE": 0.258}], "agreement": {"margin": 0.02, "all methods": {"on_each_member's_sign": {"agree": 3, "disagree": 0}, "on_each_pair's_order": {"agree": 3, "disagree": 0}}, "r²SCAN+rVV10 against PBEsol": {"on_each_member's_sign": {"agree": 3, "disagree": 0}, "on_each_pair's_order": {"agree": 3, "disagree": 0}, "mean_difference": -0.007, "mean_absolute_difference_as_percent_of_the_mean_size": 2.5, "mean_absolute_difference_in_changes_between_members_as_percent_of_their_mean_size": 4.3}, "RPBE against PBEsol": {"on_each_member's_sign": {"agree": 3, "disagree": 0}, "on_each_pair's_order": {"agree": 3, "disagree": 0}, "mean_difference": 0.0687, "mean_absolute_difference_as_percent_of_the_mean_size": 18.1, "mean_absolute_difference_in_changes_between_members_as_percent_of_their_mean_size": 8.9}}}]}